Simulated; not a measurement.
{"formula": "NaSbBr2Cl4", "space_group": "P4_2/m", "property": "electric field gradients and quadrupole couplings", "method": {"name": "r²SCAN+rVV10", "program": "dft", "known_error": "In our tests on 74 crystals, 83 quadrupole couplings of various elements lay typically 10% from the measured ones, and within 25% four times in five, though small ones can be far off."}, "notes": ["The gradients are for atoms at rest. Vzz is the tensor's principal value of largest size. A coupling is the size of eQVzz/h, for the isotope's tabulated quadrupole moment Q (Stone, IAEA, INDC(NDS)-0833, 2021).", "Spin–orbit coupling is left out, which can move the gradients at and beside Sb. In our tests it moved some heavy elements' by next to nothing, and Bi's in Bi₂Se₃ by over half.", "The remaining notes are on the crystal's structure and ground state.", "The gap of a halide in r²SCAN+rVV10 is typically 25 to 35% too narrow, by our tests."], "structure": {"cell": {"a": 6.379, "c": 10.798}, "sites": [["Na", "2e", 0, 0, 0.25], ["Sb", "2c", 0, 0.5, 0], ["Br", "4j", 0.2381, 0.1785, 0], ["Cl", "8k", 0.2182, 0.6532, 0.1576]], "relaxed_in": "r²SCAN+rVV10", "starting_structure": "a calculated one, made by putting other elements into a structure from the Materials Project or the Crystallography Open Database and relaxing it with the learned potential PET-OMat"}, "values": {"sites": {"Na": {"Vzz_1e21_V_per_m2": 0.37, "asymmetry": 0.0, "isotope": "23Na", "quadrupole_coupling_size_MHz": 0.94, "highest_NQR_line_MHz": 0.47}, "Sb": {"Vzz_1e21_V_per_m2": -3.45, "asymmetry": 0.0, "isotope": "121Sb", "quadrupole_coupling_size_MHz": 45.4, "highest_NQR_line_MHz": 13.6}, "Br": {"Vzz_1e21_V_per_m2": 55.3, "asymmetry": 0.09, "isotope": "79Br", "quadrupole_coupling_size_MHz": 413, "highest_NQR_line_MHz": 207}, "Cl": {"Vzz_1e21_V_per_m2": 23.9, "asymmetry": 0.12, "Vzz_axis": "towards a neighbouring Sb", "isotope": "35Cl", "quadrupole_coupling_size_MHz": 47.1, "highest_NQR_line_MHz": 23.6}}}, "ground_state": {"method": "r²SCAN+rVV10", "program": "dft", "energy_above_hull_meV_per_atom": 0, "magnetic_order": "none"}, "notes_on_the_results": {"notes": ["Among the atoms of Cl, Vzz lies along 4 different directions.", "By Löwdin's projections, Cl's p orbital along the axis of Vzz holds 1.52 electrons, and the two across it 1.95 each on average. These counts move charge from anions to cations, so they compare only between sites with like neighbours, and to about 0.03 electron. In our tests such counts followed large changes of a gradient, but not always those of about 10%."]}, "run_times": {"this_property": ["r²SCAN+rVV10 single point with electric field gradients (16 atoms, 96 k-points): 5 s on 16 vCPUs (AMD EPYC).", "r²SCAN+rVV10 single point (16 atoms, 96 k-points): 6 s on 16 vCPUs (AMD EPYC).", "Together these used 2.9 vCPU-minutes."]}}